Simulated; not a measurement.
{"formula": "TlAlS2", "space_group": "C2/c", "property": "relaxed structure and formation energy", "method": {"name": "r²SCAN+rVV10", "program": "our DFT code", "known_error": "On compounds with a large volume per atom in our tests, it missed measured formation enthalpies by 0.06 eV per atom and volumes by 1.7% on average. Its competing phases and elements may have used any of our builds. Put on one zero, their energies agreed within 0.13 meV per atom in nine of ten, but about one magnetic run in fifty ended in another state."}, "notes": ["A learned potential took the relaxation's first steps, and DFT finished it. No distortion of lower symmetry was looked for, except any that an order of spins or orbitals brings, so the crystal may be unstable against one.", "The values with spin–orbit coupling rest on a further run, with no atom moved. All the others leave it out. In our tests on six compounds, our DFT code and VASP differed by 0.01 eV per atom on average in the coupling's effect on the formation energy.", "The hull is built from a list of measured and predicted phases of these elements, in the same method. Most of those were relaxed by a learned potential and then loosely by DFT, which in a few left the potential's cell as it was.", "Without spin–orbit coupling, which lowers free atoms of Tl, Pb, Bi and Po, the cohesive energy is too high.", "A label such as Tl1 counts that element's sites, in the structure's order.", "The formation energy is relative to hcp Tl, fcc Al and orthorhombic S₈.", "The gap in r²SCAN+rVV10 is typically 20 to 30% too narrow, by our tests.", "With spin–orbit coupling a gap in r²SCAN+rVV10 is usually too narrow, so it needn't be nearer the real one than the gap without."], "structure": {"cell": {"a": 10.259, "b": 10.257, "c": 15.133, "beta": 99.88}, "sites": [["Tl", "8f", 0.0361, 0.1881, 0.3886], ["Tl", "8f", 0.2155, 0.439, 0.1131], ["Al", "8f", 0.102, 0.1886, 0.6632], ["Al", "8f", 0.1453, 0.4357, 0.8378], ["S", "4e", 0, 0.4344, 0.25], ["S", "4e", 0, 0.9419, 0.25], ["S", "8f", 0.0437, 0.3124, 0.9287], ["S", "8f", 0.2062, 0.0631, 0.5748], ["S", "8f", 0.246, 0.1884, 0.2488]], "relaxed_in": "r²SCAN+rVV10", "before_relaxation": {"source": "a calculated one from the Materials Project", "space_group": "C2/c", "cell": {"a": 10.321, "b": 10.313, "c": 15.262, "beta": 99.74}, "sites": [["Tl", "8f", 0.0389, 0.1885, 0.3886], ["Tl", "8f", 0.217, 0.4354, 0.1141], ["Al", "8f", 0.1021, 0.1901, 0.664], ["Al", "8f", 0.1448, 0.4369, 0.8372], ["S", "4e", 0, 0.4344, 0.25], ["S", "4e", 0, 0.9396, 0.25], ["S", "8f", 0.0432, 0.3132, 0.9268], ["S", "8f", 0.2081, 0.0653, 0.5772], ["S", "8f", 0.2474, 0.1869, 0.2488]]}}, "values": {"formation_energy_eV_per_atom": -1.045, "energy_above_hull_meV_per_atom": 0, "cohesive_energy_eV_per_atom": 4.11, "band_gap_eV": 2.17, "gap_is_direct": false, "least_direct_gap_eV": 2.25, "density_g_per_cm3": 5.0, "volume_Å3_per_atom": 24.51, "magnetic_order": "none", "formation_energy_with_spin_orbit_eV_per_atom": -1.003, "band_gap_with_spin_orbit_eV": 1.94, "least_direct_gap_with_spin_orbit_eV": 2.01, "dimensions_of_bonding": 3, "is_polar": false, "nearest_neighbours_Å": {"Al–S": 2.25, "Tl–S": 3.26}, "neighbours": {"Tl1 and Tl2": "8 S at 3.26 to 3.70 Å and 2 Tl at 3.61 to 3.64 Å", "Al1 and Al2": "4 S at 2.25 to 2.26 Å [AlS₄ tetrahedron]", "S1, S2 and S5": "2 Al at 2.25 to 2.26 Å (107 to 108° apart) and 4 Tl at 3.26 to 3.28 Å", "S3 and S4": "2 Al at 2.25 to 2.26 Å (105 to 109° apart) and 4 Tl at 3.27 to 3.70 Å"}, "shortest_distances_of_other_pairs_Å": {"Al–Al": 3.58, "Tl–Al": 3.81}, "lowest_mixture_of_other_formulas": [{"formula": "Tl3Al7S12", "space_group": "P2_1", "share_of_atoms": 0.786, "formation_energy_eV_per_atom": -1.147, "structure_is_from": "the Materials Project"}, {"formula": "Tl2S", "space_group": "P3", "share_of_atoms": 0.214, "formation_energy_eV_per_atom": -0.418, "structure_is_from": "the Materials Project"}], "energy_above_that_mixture_meV_per_atom": -54}, "notes_on_the_results": {"notes": ["Through its 8 S, Tl1 shares faces with 3 Tl, edges with 6 Tl and 5 Al, and corners with 2 Tl and 6 Al. Through its 8 S, Tl2 shares faces with 2 Tl, edges with 6 Tl and 7 Al, and corners with 6 Tl and 2 Al. Through its 4 S, each Al shares edges with 6 Tl, and corners with 4 Tl and 4 Al (Al–S–Al 105 to 109°).", "Learned potentials relaxed some other structures of this formula and put them higher, and DFT didn't calculate them, so one may still be lower. The nearest are in space groups I4/mcm and P6_3/mmc, and are estimated to lie about 35 and 80 meV per atom higher.", "The relaxed crystal is itself among the listed phases, one from the Materials Project, and the Materials Project or the COD lists a sample in its space group.", "No moments survive from a start with parallel spins.", "The band gap is indirect, from Γ to a point near k = (0, 0.25, 0). At their nearest, the two edges' k-points lie 0.15 Å⁻¹ apart. The least direct gap lies at a point near k = (0, 0.22, 0). Here k is in the reciprocal axes of the conventional cell."]}, "run_times": {"relaxation_and_ground_state": ["The learned potential PET-MAD, first guess at the structure, which DFT may not use (32 atoms): 11 s on 4 vCPUs (AMD EPYC).", "Our DFT code, r²SCAN+rVV10 single point (32 atoms, 16 k-points, spin-polarised): 19 s on 16 vCPUs (AMD EPYC).", "Our DFT code, r²SCAN+rVV10 single point (32 atoms, 9 k-points): 14 s on 4 vCPUs (AMD EPYC).", "Our DFT code, r²SCAN+rVV10 relaxation, 2 runs (32 atoms): 16 s (48 k-points, 2 steps) and 33 s (16 k-points, 8 steps) on 16 vCPUs (AMD EPYC).", "Our DFT code, r²SCAN+rVV10 single point with band energies, 3 runs (32 atoms, 16 k-points): from 14 s (bands at 24 k-points) to 29 s (bands at 52 k-points) on 16 vCPUs (AMD EPYC), summing to 57 s.", "Our DFT code, r²SCAN+rVV10+SOC single point with band energies, 2 runs (32 atoms, 9 k-points): 23 s (with a search for the band edges over many further k-points) and 26 s (bands at 14 k-points) on 16 vCPUs (AMD EPYC).", "Together these used 48 vCPU-minutes."]}}